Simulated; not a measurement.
{"formula": "Cu2GaAlSe4", "space_group": "I-42m", "property": "piezoelectric response", "method": {"name": "r²SCAN, from the Berry phases and stresses of strained cells, the Born charges and the vibrations at Γ, at 0 K", "program": "dft", "known_error": "In our tests of r²SCAN on three crystals like wurtzite, d₃₃ was 2 to 20% from the measured one, and a soft crystal's coefficients, or those whose electrons' and atoms' parts largely cancel, can be much further off."}, "notes": ["The coefficients are the independent ones of one domain, in Voigt's notation, with x along a and y in the plane of a and b. e is for a held strain, and d for a free crystal. Both change sign in the inverted crystal.", "The remaining notes are on the crystal's structure and ground state.", "r²SCAN puts Cu's and Ag's filled d levels too high, so such a compound's gap is typically 0.6 to 1.1 eV too narrow, and can close."], "caution": "Some of these results are doubtful; see the notes after them.", "structure": {"cell": {"a": 5.542, "c": 11.294}, "sites": [["Cu", "4d", 0, 0.5, 0.25], ["Ga", "2a", 0, 0, 0], ["Al", "2b", 0, 0, 0.5], ["Se", "8i", 0.2481, 0.2481, 0.3728]], "relaxed_in": "r²SCAN", "starting_structure": "a calculated one from the Alexandria database"}, "values": {"largest_longitudinal_e_C_per_m2": 0.02, "largest_longitudinal_d_pC_per_N": 0.2, "largest_shear_d_pC_per_N": 0.6, "size_of_hydrostatic_d_pC_per_N": 0.0, "largest_longitudinal_g_mV_m_per_N": 2.0, "largest_thickness_coupling_k2_percent": 0.0, "largest_shear_thickness_coupling_k2_percent": 0.0, "largest_clamped_film_e31f_C_per_m2": 0.03, "largest_harvesting_figure_GPa": 0.01, "e_C_per_m2": {"e14": 0.01, "e36": 0.03}, "d_pC_per_N": {"d14": 0.2, "d36": 0.6}, "elastic_constants_GPa": {"C11": 97.8, "C12": 60.9, "C13": 58.0, "C33": 97.7, "C44": 42.2, "C66": 44.6}}, "ground_state": {"method": "r²SCAN", "program": "dft", "energy_above_hull_meV_per_atom": 13, "magnetic_order": "none"}, "notes_on_the_results": {"notes": ["The longitudinal e is largest in size along (x, y, z) = (0.58, 0.58, 0.58), at +0.02 C/m². Of that, +0.74 comes from the electrons with the atoms held, and −0.72 from the atoms' shifts.", "A plate's most nearly longitudinal thickness vibration has a coupling k² of under 0.1%, however the plate is cut. A shear thickness vibration's k² is under 0.1% in any cut.", "In a film that its substrate holds in the plane, the transverse coefficient e₃₁,f, which is the charge on its faces for a stretch in the plane, is up to 0.03 C/m² in size, with the film's normal along c. The harvesting figure e₃₁,f²/ε is under 0.1 GPa.", "In size, the largest longitudinal d is 0.2 pC/N, along (x, y, z) = (0.58, 0.58, 0.58). The largest voltage coefficient g of a plate with electrodes on its faces, which is d over the free crystal's permittivity, both along its normal, is 2.0 mV m/N, along (x, y, z) = (0.57, 0.57, 0.59). The largest shear coefficient of any cut is 0.6 pC/N in size, with the field along c, and the shear in the plane normal to the field. The crystal isn't polar, so an equal pressure on all sides gives no polarisation.", "No total e here reaches 0.1 C/m², and two programs' values can differ by 0.02 C/m², so e and the figures that follow from it are rough.", "The remaining notes are on the crystal's structure and ground state.", "Another structure of this formula, one from the Materials Project in space group I-4, lies 12 meV per atom below the crystal."]}, "run_times": {"this_property": ["r²SCAN DFPT Γ-point phonons, permittivity and Born charges with their ground state (8 atoms, 245 k-points, further k-points of its own for the field's response): 2.5 min on 16 vCPUs (Intel Xeon).", "r²SCAN single point with Berry-phase polarisation, 3 runs (8 atoms, 8×8×8 k-mesh): 21 to 35 s each on 4 vCPUs (AMD EPYC), summing to 90 s.", "r²SCAN single point with Berry-phase polarisation, 2 runs (8 atoms, 8×8×8 k-mesh): 17 to 19 s each on 16 vCPUs (AMD EPYC).", "Together these used 56 vCPU-minutes."]}}